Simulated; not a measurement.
{"formula": "LiTlTcBr6", "space_group": "P-31c", "property": "Bader charges", "method": {"name": "r²SCAN+rVV10, with Bader's analysis of the density", "program": "our DFT code", "known_error": "In our tests on over 100 crystals, our DFT code's and VASP's mean charges of an element differed by 0.01 e in the median, and by about 0.3 e at most, in perchlorates, where our DFT code's match a calculation with all the electrons."}, "notes": ["A Bader charge is not an oxidation state: in a salt it's usually smaller, and in an alloy it also counts how the atoms share the space.", "Our own script averages the atoms' charges, and gives any maximum of the density on a bond between two like atoms of a non-metal or metalloid to those atoms.", "The values leave out spin–orbit coupling.", "The remaining notes are on the crystal's structure and ground state.", "Without a U, the gap in r²SCAN+rVV10 of a compound with moments on an open d shell can be several times too narrow.", "r²SCAN+rVV10 can choose the wrong magnetic order, or give one to a crystal that really has none."], "values": {"mean_charges_e": {"Li": 0.91, "Tl": 0.73, "Tc": 1.43, "Br": -0.51}, "mean_basin_volumes_Å3": {"Li": 3.8, "Tl": 31.8, "Tc": 13.9, "Br": 37.0}}, "structure": {"cell": {"a": 6.786, "c": 13.854}, "sites": [["Li", "2c", "1/3", "2/3", 0.25], ["Tl", "2b", 0, 0, 0], ["Tc", "2d", "2/3", "1/3", 0.25], ["Br", "12i", 0.0189, 0.3791, 0.644]], "relaxed_in": "r²SCAN+rVV10", "starting_structure": "a calculated one from the Alexandria database"}, "ground_state": {"method": "r²SCAN+rVV10", "program": "our DFT code", "energy_above_hull_meV_per_atom": 60, "magnetic_order": "antiferromagnetic"}, "run_times": {"this_property": ["Our DFT code, r²SCAN+rVV10 single point with Bader charges (36 atoms, 54 k-points, spin-polarised): 2.7 min on 16 vCPUs (Intel Xeon)."]}}